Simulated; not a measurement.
{"subject": "a clean grain boundary", "material": "Al (fcc)", "boundary": "Σ19 (331)[1-10] symmetric tilt boundary", "method": "Plane-wave PAW DFT in our DFT code, at 0 K, without vibrations or spin–orbit coupling. The cell is a periodic bicrystal of 30 atoms, with two equivalent boundaries about 14 Å apart. r²SCAN relaxed its atoms (to 0.01 eV/Å, from a shaken start in place of the program's test for saddles) and its third vector, with the other two held at r²SCAN's bulk lattice. The boundary's energy is the bicrystal's excess over the perfect crystal, on the same k-points in the plane. The work of separation is the energy to part one boundary into two faces in the same repeat, so it has no plastic work and no larger reconstruction. The faces are as the cut leaves them, and may keep part of the boundary. r²SCAN relaxed the faces on a coarser mesh, and their energy is on the bicrystal's. The values in PBEsol and RPBE are single points on r²SCAN's structures, scaled evenly to each method's own bulk volume. The bicrystal's mesh has 238 k-points, a Gaussian smearing of 0.15 eV is extrapolated to none, and the smooth cutoff's middle is 450 eV in r²SCAN, 450 eV in PBEsol and 450 eV in RPBE. The search for lower electronic states was on for these energies.", "search": "Potentials only proposed the structures. 1,290 trials, many with annealing, varied the grains' slide and the boundary's number of atoms, in repeats of up to 6 coincidence cells. Most ran on the learned potential NEP89, and the learned potential PET-MAD ranked the best. The first two searches, which were independent, ended on the same energy. r²SCAN relaxed 4 candidates, and this is the lowest that ended soundly, or the simplest within 0.003 J/m² plus 0.7% of it. The cut is the weakest that the potential found among 9 flat and wavy ones.", "lab_check": "This sort missed its lab check, of clean boundaries in metals. The median of three of our higher-energy boundaries stood for a polycrystal. The energies were measured hot, and ours are at 0 K. Works of separation are unchecked.", "our_tests": "These are of samples from all our crystals. Of 62 boundaries searched again, about three times as long and from other seeds, 4 fell by 3 to 5% in energy and no other by over 1%. In 30, grains 1.7 times as thick changed the energy by 1.3% on average (at most 6.5%), and the excess volume by 0.03 Å (10% of its mean). Relaxing 13 again, with no symmetry and the program's own tolerances and test for saddles, left 12 within 0.5%, while one grain of the other transformed. On six, VASP's r²SCAN was within 3% of our DFT code's in the work of separation, and in the energy within 4%, or 0.003 J/m² for a twin of 0.02.", "geometry": {"relation": "The upper grain is the lower one turned by 180° about the boundary's normal.", "disorientation_deg": 26.5, "lower_grain's_directions": {"x": "[1-10]", "y": "[11-6]"}, "r²SCAN_lattice_constants_A": [3.995, 3.995, 3.995], "in_series": ["symmetric tilt about [1-10], at 153.5° (the tilt angle, which is 0° on (001))"]}, "boundary_energy_J_m2": {"r²SCAN": 0.6, "PBEsol": 0.537, "RPBE": 0.47}, "work_of_separation_J_m2": {"r²SCAN": 1.6, "PBEsol": 1.75, "RPBE": 1.32}, "agreement": "The methods agree on the sign of the boundary's energy, and span 22% of r²SCAN's value. The methods agree on the sign of the work of separation, and span 27% of r²SCAN's value.", "r²SCAN_form": {"about": "A bond joins atoms within 3.41 Å. An atom is disturbed if its nearest shells, of twelve or more atoms, lie, as a root mean square, over a tenth of the shortest bond from their places in either grain. A hole's radius is the distance from its middle to the nearest nucleus. Counts are for one boundary.", "excess_volume_A3_per_A2": 0.47, "repeat_in_coincidence_cells": 1, "repeat's_area_A2": 17.4, "the_boundary's_plane_is": "a mirror", "disturbed_atoms_per_nm2": 28.8, "net_bonds_missing_per_nm2": 17.3, "bonds_cut_in_separation_per_nm2": 34.5, "shortest_distances_A": {"bicrystal": {"Al–Al": 2.59}, "bulk": {"Al–Al": 2.82}}, "roomiest_hole's_radius_A": {"bicrystal": 2.24, "bulk": 2.0}}, "r²SCAN_sites": {"about": "The 4 most disturbed of the boundary's unlike sites, and then the bulk's.", "columns": ["element", "height_over_the_boundary_A", "in_each_repeat", "bonds", "shortest_bond_A", "mean_bond_A", "voronoi_volume_A3"], "rows": [["Al", 0.0, 1, 12, 2.82, 2.91, 17.8], ["Al", 1.3, 2, 10, 2.59, 2.79, 16.9], ["Al", 1.92, 2, 11, 2.78, 2.86, 17.7], ["Al", 2.97, 2, 12, 2.74, 2.83, 16.0], ["Al", "bulk", null, 12, 2.82, 2.82, 15.9]]}, "r²SCAN_other_forms": [{"repeat_in_coincidence_cells": 2, "boundary_energy_J_m2": 0.614, "excess_volume_A3_per_A2": 0.4}, {"repeat_in_coincidence_cells": 1, "boundary_energy_J_m2": 0.627, "excess_volume_A3_per_A2": 0.44}], "r²SCAN_structure": {"about": "The relaxed bicrystal, in Cartesian Å. One boundary lies at z = 14.22, and the other at about 0.", "cell": [[2.825, 0.0, 0.0], [-1.412, 6.156, 0.0], [0.0, 0.0, 28.441]], "atoms": ["Al 1.41 4.58 0.00", "Al 1.41 0.63 1.30", "Al 0.00 2.94 1.92", "Al 1.41 5.14 2.97", "Al 1.41 1.32 3.93", "Al 0.00 3.55 4.79", "Al 1.41 5.83 5.72", "Al 1.41 1.95 6.67", "Al 0.00 4.21 7.55", "Al 0.00 0.33 8.50", "Al 1.41 2.60 9.43", "Al 0.00 4.84 10.29", "Al 0.00 1.01 11.25", "Al 1.41 3.21 12.30", "Al 0.00 5.52 12.92", "Al 0.00 1.58 14.22", "Al 0.00 5.52 15.52", "Al 1.41 3.21 16.14", "Al 0.00 1.01 17.19", "Al 0.00 4.84 18.15", "Al 1.41 2.60 19.01", "Al 0.00 0.33 19.94", "Al 0.00 4.21 20.89", "Al 1.41 1.95 21.77", "Al 1.41 5.83 22.72", "Al 0.00 3.55 23.65", "Al 1.41 1.32 24.51", "Al 1.41 5.14 25.47", "Al 0.00 2.94 26.52", "Al 1.41 0.63 27.14"]}, "run_times": ["search for the boundary's low forms, on the learned potential NEP89 (in LAMMPS) and the learned potential PET-MAD, 2 runs: 481 to 564 s each on 16 vCPUs (AMD EPYC).", "r²SCAN relaxation of the bulk, in our DFT code (1 atoms): 8 s on 16 vCPUs (AMD EPYC).", "r²SCAN relaxation of one form of the boundary, with single points of it and of the perfect crystal, in our DFT code, 3 runs (15 atoms): 96 to 132 s each on 8 vCPUs (AMD EPYC).", "r²SCAN relaxation of one form of the boundary, with single points of it and of the perfect crystal, in our DFT code (60 atoms): 139 s on 16 vCPUs (AMD EPYC).", "search for the boundary's lowest vacancy and self-interstitial, on the search's potentials (150 atoms): 111 s on 16 vCPUs (AMD EPYC).", "r²SCAN relaxation of the boundary's supercell, in our DFT code, 4 runs (148 to 152 atoms): 13 to 30 s each on 16 vCPUs (AMD EPYC).", "search for the weakest cut, on the learned potential PET-MAD (30 atoms): 27 s on 16 vCPUs (AMD EPYC).", "r²SCAN relaxation and single point of the cleaved cell, in our DFT code (30 atoms): 45 s on 16 vCPUs (AMD EPYC).", "r²SCAN single points of the bicrystal and the perfect crystal, in our DFT code, 3 runs (15 to 60 atoms): 52 to 314 s each on 16 vCPUs (AMD EPYC).", "PBEsol relaxation of the bulk, in our DFT code (1 atoms): 8 s on 16 vCPUs (AMD EPYC).", "PBEsol single points of the bicrystal and the perfect crystal, in our DFT code (30 atoms): 78 s on 8 vCPUs (AMD EPYC).", "PBEsol single point of the cleaved cell, in our DFT code (30 atoms): 46 s on 16 vCPUs (Intel Xeon).", "RPBE relaxation of the bulk, in our DFT code (1 atoms): 9 s on 16 vCPUs (AMD EPYC).", "RPBE single points of the bicrystal and the perfect crystal, in our DFT code (30 atoms): 42 s on 8 vCPUs (AMD EPYC).", "RPBE single point of the cleaved cell, in our DFT code (30 atoms): 30 s on 16 vCPUs (AMD EPYC)."]}